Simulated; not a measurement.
{"material": "amorphous Hf₀.₉Pr₀.₁O₁.₉₅ on GaN", "family": "amorphous insulators on GaN and silicon carbide", "design": {"channel": "GaN", "host": "Hf", "guest": "Pr", "share": 0.1, "nitrogen": 0}, "what": "one periodic stack of amorphous Hf₀.₉Pr₀.₁O₁.₉₅ and GaN(0001), with two interfaces", "formula": "Ga120Hf32Pr4H18N120O79", "method": "Quenched from the melt with the learned potential PET-MAD, and partly relaxed in r²SCAN (our DFT code) with the channel's inner planes held. The barriers use this stack's line-up, HSE06 edges for the channel, and dielectric-dependent PBE0 edges for the vibrating glass. The channel is two mirrored halves, whose backs are capped with hydrogen and face each other across a gap.", "check_against_measurements": {"summary": "Barriers for holes were compared with 18 photoemission values from three groups, mostly of simple oxides on GaN. A change of insulator within one group's values was 0.63 eV off, against 1.03 eV for predicting no change, but among the metal oxides alone it was hardly better than predicting no change. Barriers for electrons failed the same check (1.6 eV off, no better than no change), and oxynitrides, the interface's own dipole and the other properties are unchecked.", "properties": {"barrier for holes": {"bar": "missed, with an error in a change of 0.63 eV, where 0.5 was allowed and predicting no change gives 1.03", "least_change_taken_as_resolved": "0.65 eV"}}, "failed": {"barrier for electrons": "an error in a change of 1.63 eV, against a bar of 0.50 and 1.60 for predicting no change"}}, "known_limit": "Against 12 measured cases on GaN and SiC, ten of this method's conduction edges were within about 0.8 eV, as often high as low. MgO's was about 3 eV too low, and that of an oxide of Al and Ti 1.5 eV too high. So a change in the barrier for electrons between insulators was no better than predicting none. Where our DFT code holds a lanthanide's 4f shell in the core, it uses pslibrary's PAW files with an added f projector. That projector was set by agreement with VASP, so a repeat in VASP isn't wholly independent.", "caveats": ["The learned potential treated Pr as La. DFT has Pr with its 4f shell in the core, so the edges leave out any 4f levels.", "By our own rule, a cell is partly crystallised if its cations' strongest Bragg peak is over half a perfect crystal's. Glassy ones have 0.15 to 0.4 of it, and some lie between.", "The hybrid's gaps of these glasses can miss those of real films by about 2 eV either way. Silica's is 9.9 eV against a measured 8.9 (Afanas'ev and Stesmans, 2000), and MgO's barriers on GaN are 2.3 eV for holes and 0.1 for electrons, against a measured 1.2 and 2.8 (Supardan and colleagues, 2019)."], "against_photoemission": "This very pair wasn't compared. In the check's HfO₂ on GaN, the barrier for holes is 0.31 eV above the median of 2 series of measurements (whose values span 1.3 eV). This design may miss by another amount.", "quench_ps": 13.8, "partly_crystallised": false, "strongest_bragg_peak_of_the_cations": 0.318, "barriers_ev": {"electrons": 2.133, "holes": 0.701}, "r2scan_gap_at_one_k_point_ev": 2.309, "largest_force_left_ev_angstrom": 0.049, "structure_from_learned_potential": {"lattice_angstrom": [[9.567, 5.524, 0.0], [-9.567, 5.524, 0.0], [0.0, 0.0, 45.188]], "sites_fractional": [["Ga", 0.9964, 0.4969, 0.6227], ["Ga", 0.1636, 0.8303, 0.6212], ["Ga", 0.9955, 0.9954, 0.6201], ["Ga", 0.1562, 0.324, 0.6185], ["Ga", 0.3283, 0.6616, 0.6162], ["Ga", 0.3318, 0.1669, 0.6217], ["Ga", 0.5027, 0.4977, 0.6192], ["Ga", 0.6615, 0.83, 0.6191], ["Ga", 0.4974, 0.9984, 0.6196], ["Ga", 0.6621, 0.3283, 0.6241], ["Ga", 0.8304, 0.6643, 0.6207], ["Ga", 0.8293, 0.1636, 0.6233], ["N", 0.1595, 0.6621, 0.6065], ["N", 0.3308, 0.9998, 0.6069], ["N", 0.1647, 0.1627, 0.6061], ["N", 0.3303, 0.4916, 0.6063], ["N", 0.4956, 0.8312, 0.6051], ["N", 0.4995, 0.3293, 0.6071], ["N", 0.6657, 0.6646, 0.6056], ["N", 0.8298, 0.9995, 0.6073], ["N", 0.6657, 0.1664, 0.6076], ["N", 0.8284, 0.4948, 0.6083], ["N", 0.9959, 0.8285, 0.6063], ["N", 0.9927, 0.3302, 0.6068], ["Ga", 0.1644, 0.666, 0.5632], ["Ga", 0.3329, 0.0, 0.5637], ["Ga", 0.1669, 0.1659, 0.5631], ["Ga", 0.3332, 0.4983, 0.5628], ["Ga", 0.5001, 0.8339, 0.5625], ["Ga", 0.5004, 0.3321, 0.5637], ["Ga", 0.6671, 0.6665, 0.5628], ["Ga", 0.8333, 0.0009, 0.5637], ["Ga", 0.6674, 0.1675, 0.5641], ["Ga", 0.8323, 0.4988, 0.5644], ["Ga", 0.9994, 0.8325, 0.5634], ["Ga", 0.9982, 0.333, 0.5636], ["N", 0.0, 0.5, 0.5493], ["N", 0.1667, 0.8333, 0.5493], ["N", 0.0, 0.0, 0.5493], ["N", 0.1667, 0.3333, 0.5493], ["N", 0.3333, 0.6667, 0.5493], ["N", 0.3333, 0.1667, 0.5493], ["N", 0.5, 0.5, 0.5493], ["N", 0.6667, 0.8333, 0.5493], ["N", 0.5, 0.0, 0.5493], ["N", 0.6667, 0.3333, 0.5493], ["N", 0.8333, 0.6667, 0.5493], ["N", 0.8333, 0.1667, 0.5493], ["Ga", 0.0, 0.5, 0.506], ["Ga", 0.1667, 0.8333, 0.506], ["Ga", 0.0, 0.0, 0.506], ["Ga", 0.1667, 0.3333, 0.506], ["Ga", 0.3333, 0.6667, 0.506], ["Ga", 0.3333, 0.1667, 0.506], ["Ga", 0.5, 0.5, 0.506], ["Ga", 0.6667, 0.8333, 0.506], ["Ga", 0.5, 0.0, 0.506], ["Ga", 0.6667, 0.3333, 0.506], ["Ga", 0.8333, 0.6667, 0.506], ["Ga", 0.8333, 0.1667, 0.506], ["N", 0.1667, 0.6667, 0.4918], ["N", 0.3333, 1.0, 0.4918], ["N", 0.1667, 0.1667, 0.4918], ["N", 0.3333, 0.5, 0.4918], ["N", 0.5, 0.8333, 0.4918], ["N", 0.5, 0.3333, 0.4918], ["N", 0.6667, 0.6667, 0.4918], ["N", 0.8333, 1.0, 0.4918], ["N", 0.6667, 0.1667, 0.4918], ["N", 0.8333, 0.5, 0.4918], ["N", 0.0, 0.8333, 0.4918], ["N", 1.0, 0.3333, 0.4918], ["Ga", 0.1667, 0.6667, 0.4485], ["Ga", 0.3333, 1.0, 0.4485], ["Ga", 0.1667, 0.1667, 0.4485], ["Ga", 0.3333, 0.5, 0.4485], ["Ga", 0.5, 0.8333, 0.4485], ["Ga", 0.5, 0.3333, 0.4485], ["Ga", 0.6667, 0.6667, 0.4485], ["Ga", 0.8333, 1.0, 0.4485], ["Ga", 0.6667, 0.1667, 0.4485], ["Ga", 0.8333, 0.5, 0.4485], ["Ga", 0.0, 0.8333, 0.4485], ["Ga", 1.0, 0.3333, 0.4485], ["N", 0.0, 0.5, 0.4343], ["N", 0.1667, 0.8333, 0.4343], ["N", 0.0, 0.0, 0.4343], ["N", 0.1667, 0.3333, 0.4343], ["N", 0.3333, 0.6667, 0.4343], ["N", 0.3333, 0.1667, 0.4343], ["N", 0.5, 0.5, 0.4343], ["N", 0.6667, 0.8333, 0.4343], ["N", 0.5, 0.0, 0.4343], ["N", 0.6667, 0.3333, 0.4343], ["N", 0.8333, 0.6667, 0.4343], ["N", 0.8333, 0.1667, 0.4343], ["Ga", 0.0, 0.5, 0.391], ["Ga", 0.1667, 0.8333, 0.391], ["Ga", 0.0, 0.0, 0.391], ["Ga", 0.1667, 0.3333, 0.391], ["Ga", 0.3333, 0.6667, 0.391], ["Ga", 0.3333, 0.1667, 0.391], ["Ga", 0.5, 0.5, 0.391], ["Ga", 0.6667, 0.8333, 0.391], ["Ga", 0.5, 0.0, 0.391], ["Ga", 0.6667, 0.3333, 0.391], ["Ga", 0.8333, 0.6667, 0.391], ["Ga", 0.8333, 0.1667, 0.391], ["N", 0.1667, 0.6667, 0.3768], ["N", 0.3333, 1.0, 0.3768], ["N", 0.1667, 0.1667, 0.3768], ["N", 0.3333, 0.5, 0.3768], ["N", 0.5, 0.8333, 0.3768], ["N", 0.5, 0.3333, 0.3768], ["N", 0.6667, 0.6667, 0.3768], ["N", 0.8333, 1.0, 0.3768], ["N", 0.6667, 0.1667, 0.3768], ["N", 0.8333, 0.5, 0.3768], ["N", 0.0, 0.8333, 0.3768], ["N", 1.0, 0.3333, 0.3768], ["H", 0.3333, 1.0, 0.3543], ["H", 0.1667, 0.1667, 0.3543], ["H", 0.3333, 0.5, 0.3543], ["H", 0.5, 0.8333, 0.3543], ["H", 0.6667, 0.6667, 0.3543], ["H", 0.6667, 0.1667, 0.3543], ["H", 0.8333, 0.5, 0.3543], ["H", 0.0, 0.8333, 0.3543], ["H", 1.0, 0.3333, 0.3543], ["Ga", 0.0006, 0.4994, 0.0007], ["Ga", 0.158, 0.8274, 0.9998], ["Ga", 0.0003, 0.0031, 0.9979], ["Ga", 0.1647, 0.3366, 0.0037], ["Ga", 0.3272, 0.6648, 0.9989], ["Ga", 0.3333, 0.1705, 0.0089], ["Ga", 0.4982, 0.506, 0.9992], ["Ga", 0.6595, 0.8345, 0.9973], ["Ga", 0.4982, 0.0003, 0.0004], ["Ga", 0.6689, 0.3371, 0.9997], ["Ga", 0.8278, 0.673, 0.0005], ["Ga", 0.8324, 0.1687, 0.9984], ["N", 0.1657, 0.6676, 0.0148], ["N", 0.3299, 0.0001, 0.0138], ["N", 0.1647, 0.1674, 0.0154], ["N", 0.3324, 0.5029, 0.015], ["N", 0.4947, 0.8324, 0.0138], ["N", 0.5014, 0.3388, 0.0136], ["N", 0.6613, 0.6708, 0.0144], ["N", 0.8305, 0.9998, 0.0118], ["N", 0.666, 0.1677, 0.0137], ["N", 0.8323, 0.5059, 0.0138], ["N", 0.9963, 0.8376, 0.0141], ["N", 0.9944, 0.3296, 0.0155], ["Ga", 0.1671, 0.6665, 0.0575], ["Ga", 0.3328, 0.9975, 0.0582], ["Ga", 0.164, 0.1659, 0.0589], ["Ga", 0.3342, 0.5016, 0.0578], ["Ga", 0.4997, 0.8323, 0.057], ["Ga", 0.5028, 0.3367, 0.0582], ["Ga", 0.6663, 0.668, 0.0573], ["Ga", 0.8325, 0.9996, 0.0562], ["Ga", 0.6674, 0.1668, 0.0571], ["Ga", 0.834, 0.5014, 0.0571], ["Ga", 0.9994, 0.8341, 0.0572], ["Ga", 0.9981, 0.3326, 0.0581], ["N", 0.0, 0.5, 0.0716], ["N", 0.1667, 0.8333, 0.0716], ["N", 0.0, 0.0, 0.0716], ["N", 0.1667, 0.3333, 0.0716], ["N", 0.3333, 0.6667, 0.0716], ["N", 0.3333, 0.1667, 0.0716], ["N", 0.5, 0.5, 0.0716], ["N", 0.6667, 0.8333, 0.0716], ["N", 0.5, 0.0, 0.0716], ["N", 0.6667, 0.3333, 0.0716], ["N", 0.8333, 0.6667, 0.0716], ["N", 0.8333, 0.1667, 0.0716], ["Ga", 0.0, 0.5, 0.1149], ["Ga", 0.1667, 0.8333, 0.1149], ["Ga", 0.0, 0.0, 0.1149], ["Ga", 0.1667, 0.3333, 0.1149], ["Ga", 0.3333, 0.6667, 0.1149], ["Ga", 0.3333, 0.1667, 0.1149], ["Ga", 0.5, 0.5, 0.1149], ["Ga", 0.6667, 0.8333, 0.1149], ["Ga", 0.5, 0.0, 0.1149], ["Ga", 0.6667, 0.3333, 0.1149], ["Ga", 0.8333, 0.6667, 0.1149], ["Ga", 0.8333, 0.1667, 0.1149], ["N", 0.1667, 0.6667, 0.1291], ["N", 0.3333, 1.0, 0.1291], ["N", 0.1667, 0.1667, 0.1291], ["N", 0.3333, 0.5, 0.1291], ["N", 0.5, 0.8333, 0.1291], ["N", 0.5, 0.3333, 0.1291], ["N", 0.6667, 0.6667, 0.1291], ["N", 0.8333, 1.0, 0.1291], ["N", 0.6667, 0.1667, 0.1291], ["N", 0.8333, 0.5, 0.1291], ["N", 0.0, 0.8333, 0.1291], ["N", 1.0, 0.3333, 0.1291], ["Ga", 0.1667, 0.6667, 0.1724], ["Ga", 0.3333, 1.0, 0.1724], ["Ga", 0.1667, 0.1667, 0.1724], ["Ga", 0.3333, 0.5, 0.1724], ["Ga", 0.5, 0.8333, 0.1724], ["Ga", 0.5, 0.3333, 0.1724], ["Ga", 0.6667, 0.6667, 0.1724], ["Ga", 0.8333, 1.0, 0.1724], ["Ga", 0.6667, 0.1667, 0.1724], ["Ga", 0.8333, 0.5, 0.1724], ["Ga", 0.0, 0.8333, 0.1724], ["Ga", 1.0, 0.3333, 0.1724], ["N", 0.0, 0.5, 0.1866], ["N", 0.1667, 0.8333, 0.1866], ["N", 0.0, 0.0, 0.1866], ["N", 0.1667, 0.3333, 0.1866], ["N", 0.3333, 0.6667, 0.1866], ["N", 0.3333, 0.1667, 0.1866], ["N", 0.5, 0.5, 0.1866], ["N", 0.6667, 0.8333, 0.1866], ["N", 0.5, 0.0, 0.1866], ["N", 0.6667, 0.3333, 0.1866], ["N", 0.8333, 0.6667, 0.1866], ["N", 0.8333, 0.1667, 0.1866], ["Ga", 0.0, 0.5, 0.2299], ["Ga", 0.1667, 0.8333, 0.2299], ["Ga", 0.0, 0.0, 0.2299], ["Ga", 0.1667, 0.3333, 0.2299], ["Ga", 0.3333, 0.6667, 0.2299], ["Ga", 0.3333, 0.1667, 0.2299], ["Ga", 0.5, 0.5, 0.2299], ["Ga", 0.6667, 0.8333, 0.2299], ["Ga", 0.5, 0.0, 0.2299], ["Ga", 0.6667, 0.3333, 0.2299], ["Ga", 0.8333, 0.6667, 0.2299], ["Ga", 0.8333, 0.1667, 0.2299], ["N", 0.1667, 0.6667, 0.2441], ["N", 0.3333, 1.0, 0.2441], ["N", 0.1667, 0.1667, 0.2441], ["N", 0.3333, 0.5, 0.2441], ["N", 0.5, 0.8333, 0.2441], ["N", 0.5, 0.3333, 0.2441], ["N", 0.6667, 0.6667, 0.2441], ["N", 0.8333, 1.0, 0.2441], ["N", 0.6667, 0.1667, 0.2441], ["N", 0.8333, 0.5, 0.2441], ["N", 0.0, 0.8333, 0.2441], ["N", 1.0, 0.3333, 0.2441], ["H", 0.3333, 1.0, 0.2666], ["H", 0.1667, 0.1667, 0.2666], ["H", 0.3333, 0.5, 0.2666], ["H", 0.5, 0.8333, 0.2666], ["H", 0.6667, 0.6667, 0.2666], ["H", 0.6667, 0.1667, 0.2666], ["H", 0.8333, 0.5, 0.2666], ["H", 0.0, 0.8333, 0.2666], ["H", 1.0, 0.3333, 0.2666], ["O", 0.3805, 0.654, 0.8219], ["O", 0.6498, 0.1909, 0.7876], ["Hf", 0.3212, 0.477, 0.6773], ["O", 0.3192, 0.8596, 0.9045], ["Hf", 0.0184, 0.1981, 0.9354], ["O", 0.9715, 0.6712, 0.7184], ["O", 0.7733, 0.3999, 0.8357], ["Hf", 0.6663, 0.6866, 0.9309], ["O", 0.9626, 0.246, 0.7317], ["O", 0.4836, 0.1563, 0.9129], ["Pr", 0.2251, 0.0085, 0.9326], ["O", 0.8223, 0.3423, 0.7095], ["O", 0.1654, 0.3548, 0.8171], ["O", 0.2167, 0.2743, 0.7653], ["Hf", 0.8349, 0.2822, 0.7587], ["O", 0.323, 0.2849, 0.9259], ["O", 0.4687, 0.2077, 0.8602], ["O", 0.9716, 0.4334, 0.7906], ["O", 0.3279, 0.6548, 0.9574], ["Hf", 0.2944, 0.4502, 0.7452], ["Hf", 0.5694, 0.254, 0.8206], ["O", 0.3841, 0.0998, 0.7999], ["O", 0.0271, 0.1147, 0.8956], ["O", 0.7907, 0.9235, 0.847], ["Hf", 0.1834, 0.9236, 0.8021], ["O", 0.1299, 0.4825, 0.858], ["Hf", 0.165, 0.5396, 0.8131], ["O", 0.6323, 0.8266, 0.956], ["O", 0.3289, 0.1762, 0.6637], ["Hf", 0.6553, 0.1284, 0.6929], ["O", 0.0795, 0.8846, 0.8944], ["O", 0.606, 0.0038, 0.9074], ["O", 0.231, 0.5707, 0.7667], ["O", 0.0844, 0.1148, 0.8391], ["Hf", 0.8734, 0.552, 0.7984], ["O", 0.1408, 0.8247, 0.9603], ["Hf", 0.4715, 0.0202, 0.877], ["O", 0.7893, 0.4433, 0.7606], ["O", 0.7773, 0.7854, 0.7228], ["Hf", 0.0757, 0.1668, 0.7947], ["O", 0.5037, 0.4905, 0.6611], ["O", 0.2568, 0.9467, 0.7573], ["O", 0.7829, 0.797, 0.8963], ["Hf", 0.7691, 0.0711, 0.8275], ["O", 0.1681, 0.3422, 0.9633], ["Hf", 0.9183, 0.4177, 0.8648], ["O", 0.444, 0.8833, 0.7669], ["O", 0.6055, 0.4342, 0.8024], ["Hf", 0.4396, 0.8559, 0.8176], ["O", 0.6304, 0.8961, 0.8034], ["Pr", 0.89, 0.5491, 0.9348], ["O", 0.658, 0.4995, 0.7098], ["Hf", 0.3169, 0.4744, 0.9338], ["O", 0.0099, 0.9977, 0.6598], ["O", 0.7961, 0.3243, 0.903], ["O", 0.6358, 0.7998, 0.6587], ["Hf", 0.6666, 0.6817, 0.687], ["O", 0.6778, 0.3305, 0.9595], ["O", 0.3078, 0.7839, 0.713], ["Hf", 0.9559, 0.9421, 0.8693], ["O", 0.0405, 0.7246, 0.7755], ["O", 0.9098, 0.232, 0.8544], ["Hf", 0.6222, 0.4904, 0.7594], ["O", 0.8024, 0.6826, 0.96], ["O", 0.3072, 0.9154, 0.8462], ["O", 0.1685, 0.8439, 0.6612], ["O", 0.1869, 0.4719, 0.7089], ["O", 0.9989, 0.5963, 0.8904], ["Hf", 0.9933, 0.3277, 0.6916], ["Hf", 0.4648, 0.328, 0.8947], ["O", 0.4974, 0.2883, 0.7452], ["O", 0.0256, 0.6055, 0.8336], ["O", 0.4765, 0.6505, 0.7039], ["O", 0.004, 0.4846, 0.9616], ["O", 0.494, 0.5238, 0.9588], ["O", 0.4938, 0.5703, 0.7588], ["O", 0.0348, 0.8464, 0.839], ["Hf", 0.4862, 0.3007, 0.6962], ["O", 0.837, 0.1682, 0.9552], ["Hf", 0.1583, 0.995, 0.6809], ["O", 0.6002, 0.0862, 0.8397], ["Hf", 0.8505, 0.5258, 0.6911], ["O", 0.884, 0.1444, 0.7895], ["O", 0.5136, 0.991, 0.6602], ["Hf", 0.956, 0.811, 0.7457], ["O", 0.7905, 0.6728, 0.7761], ["Pr", 0.5594, 0.6895, 0.8584], ["O", 0.6456, 0.3139, 0.6662], ["O", 0.325, 0.6443, 0.6567], ["Hf", 0.141, 0.3033, 0.8633], ["Hf", 0.2354, 0.7533, 0.7533], ["O", 0.9785, 0.4854, 0.6644], ["O", 0.2407, 0.767, 0.8019], ["Hf", 0.1244, 0.7694, 0.8672], ["Hf", 0.6697, 0.1817, 0.9328], ["O", 0.1353, 0.3729, 0.909], ["O", 0.6203, 0.9359, 0.706], ["O", 0.3532, 0.3947, 0.8706], ["O", 0.4992, 0.9967, 0.9596], ["O", 0.8295, 0.1761, 0.6651], ["O", 0.0787, 0.968, 0.7198], ["O", 0.6231, 0.5118, 0.9048], ["O", 0.8082, 0.6473, 0.6621], ["O", 0.3477, 0.3603, 0.7091], ["Hf", 0.4463, 0.8091, 0.6837], ["Hf", 0.4735, 0.0959, 0.7562], ["O", 0.0388, 0.0505, 0.9579], ["O", 0.4716, 0.6618, 0.9104], ["O", 0.0449, 0.9727, 0.783], ["O", 0.495, 0.846, 0.8612], ["Pr", 0.625, 0.8401, 0.7529], ["Hf", 0.4589, 0.8298, 0.9318], ["O", 0.1389, 0.3274, 0.6598], ["O", 0.6622, 0.122, 0.7387], ["O", 0.4664, 0.1133, 0.7076]]}, "structure_after_r2scan": {"lattice_angstrom": [[9.567, 5.524, 0.0], [-9.567, 5.524, 0.0], [0.0, 0.0, 45.188]], "sites_fractional": [["Ga", 0.0001, 0.4989, 0.6227], ["Ga", 0.1667, 0.8328, 0.6214], ["Ga", 0.9991, 0.9978, 0.6203], ["Ga", 0.1607, 0.3265, 0.6185], ["Ga", 0.3326, 0.6645, 0.6168], ["Ga", 0.3352, 0.1686, 0.6218], ["Ga", 0.5065, 0.4993, 0.6196], ["Ga", 0.6656, 0.8315, 0.6202], ["Ga", 0.5025, 0.0006, 0.6204], ["Ga", 0.6661, 0.3299, 0.6243], ["Ga", 0.8345, 0.6662, 0.6212], ["Ga", 0.8325, 0.1655, 0.6234], ["N", 0.1638, 0.6645, 0.6067], ["N", 0.3354, 0.0015, 0.6073], ["N", 0.1681, 0.1646, 0.606], ["N", 0.3343, 0.4945, 0.6063], ["N", 0.5004, 0.8333, 0.6055], ["N", 0.5031, 0.331, 0.6072], ["N", 0.6693, 0.6664, 0.606], ["N", 0.8325, 0.0008, 0.6075], ["N", 0.6693, 0.1683, 0.6076], ["N", 0.8319, 0.4968, 0.6084], ["N", 0.9989, 0.8304, 0.6064], ["N", 0.9962, 0.3319, 0.6069], ["Ga", 0.1649, 0.6663, 0.5635], ["Ga", 0.3337, 0.0004, 0.564], ["Ga", 0.1673, 0.1661, 0.5633], ["Ga", 0.3337, 0.4987, 0.563], ["Ga", 0.5008, 0.8343, 0.5629], ["Ga", 0.5008, 0.3323, 0.5639], ["Ga", 0.6676, 0.6669, 0.5632], ["Ga", 0.8334, 0.0009, 0.564], ["Ga", 0.6677, 0.1677, 0.5643], ["Ga", 0.8327, 0.4991, 0.5646], ["Ga", 0.9996, 0.8327, 0.5636], ["Ga", 0.9985, 0.3332, 0.5638], ["N", 0.0, 0.5, 0.5493], ["N", 0.1667, 0.8333, 0.5493], ["N", 0.0, 0.0, 0.5493], ["N", 0.1667, 0.3333, 0.5493], ["N", 0.3333, 0.6667, 0.5493], ["N", 0.3333, 0.1667, 0.5493], ["N", 0.5, 0.5, 0.5493], ["N", 0.6667, 0.8333, 0.5493], ["N", 0.5, 0.0, 0.5493], ["N", 0.6667, 0.3333, 0.5493], ["N", 0.8333, 0.6667, 0.5493], ["N", 0.8333, 0.1667, 0.5493], ["Ga", 0.0, 0.5, 0.506], ["Ga", 0.1667, 0.8333, 0.506], ["Ga", 0.0, 0.0, 0.506], ["Ga", 0.1667, 0.3333, 0.506], ["Ga", 0.3333, 0.6667, 0.506], ["Ga", 0.3333, 0.1667, 0.506], ["Ga", 0.5, 0.5, 0.506], ["Ga", 0.6667, 0.8333, 0.506], ["Ga", 0.5, 0.0, 0.506], ["Ga", 0.6667, 0.3333, 0.506], ["Ga", 0.8333, 0.6667, 0.506], ["Ga", 0.8333, 0.1667, 0.506], ["N", 0.1667, 0.6667, 0.4918], ["N", 0.3333, 1.0, 0.4918], ["N", 0.1667, 0.1667, 0.4918], ["N", 0.3333, 0.5, 0.4918], ["N", 0.5, 0.8333, 0.4918], ["N", 0.5, 0.3333, 0.4918], ["N", 0.6667, 0.6667, 0.4918], ["N", 0.8333, 1.0, 0.4918], ["N", 0.6667, 0.1667, 0.4918], ["N", 0.8333, 0.5, 0.4918], ["N", 0.0, 0.8333, 0.4918], ["N", 1.0, 0.3333, 0.4918], ["Ga", 0.1667, 0.6667, 0.4485], ["Ga", 0.3333, 1.0, 0.4485], ["Ga", 0.1667, 0.1667, 0.4485], ["Ga", 0.3333, 0.5, 0.4485], ["Ga", 0.5, 0.8333, 0.4485], ["Ga", 0.5, 0.3333, 0.4485], ["Ga", 0.6667, 0.6667, 0.4485], ["Ga", 0.8333, 1.0, 0.4485], ["Ga", 0.6667, 0.1667, 0.4485], ["Ga", 0.8333, 0.5, 0.4485], ["Ga", 0.0, 0.8333, 0.4485], ["Ga", 1.0, 0.3333, 0.4485], ["N", 0.0, 0.5, 0.4343], ["N", 0.1667, 0.8333, 0.4343], ["N", 0.0, 0.0, 0.4343], ["N", 0.1667, 0.3333, 0.4343], ["N", 0.3333, 0.6667, 0.4343], ["N", 0.3333, 0.1667, 0.4343], ["N", 0.5, 0.5, 0.4343], ["N", 0.6667, 0.8333, 0.4343], ["N", 0.5, 0.0, 0.4343], ["N", 0.6667, 0.3333, 0.4343], ["N", 0.8333, 0.6667, 0.4343], ["N", 0.8333, 0.1667, 0.4343], ["Ga", 0.0, 0.5, 0.391], ["Ga", 0.1667, 0.8333, 0.391], ["Ga", 0.0, 0.0, 0.391], ["Ga", 0.1667, 0.3333, 0.391], ["Ga", 0.3333, 0.6667, 0.391], ["Ga", 0.3333, 0.1667, 0.391], ["Ga", 0.5, 0.5, 0.391], ["Ga", 0.6667, 0.8333, 0.391], ["Ga", 0.5, 0.0, 0.391], ["Ga", 0.6667, 0.3333, 0.391], ["Ga", 0.8333, 0.6667, 0.391], ["Ga", 0.8333, 0.1667, 0.391], ["N", 0.1667, 0.6667, 0.3768], ["N", 0.3333, 1.0, 0.3768], ["N", 0.1667, 0.1667, 0.3768], ["N", 0.3333, 0.5, 0.3768], ["N", 0.5, 0.8333, 0.3768], ["N", 0.5, 0.3333, 0.3768], ["N", 0.6667, 0.6667, 0.3768], ["N", 0.8333, 1.0, 0.3768], ["N", 0.6667, 0.1667, 0.3768], ["N", 0.8333, 0.5, 0.3768], ["N", 0.0, 0.8333, 0.3768], ["N", 1.0, 0.3333, 0.3768], ["H", 0.3333, 1.0, 0.3543], ["H", 0.1667, 0.1667, 0.3543], ["H", 0.3333, 0.5, 0.3543], ["H", 0.5, 0.8333, 0.3543], ["H", 0.6667, 0.6667, 0.3543], ["H", 0.6667, 0.1667, 0.3543], ["H", 0.8333, 0.5, 0.3543], ["H", 0.0, 0.8333, 0.3543], ["H", 1.0, 0.3333, 0.3543], ["Ga", 0.002, 0.499, 0.0], ["Ga", 0.1617, 0.8283, 0.9998], ["Ga", 0.0032, 0.0028, 0.9979], ["Ga", 0.1676, 0.337, 0.0029], ["Ga", 0.3286, 0.6638, 0.9983], ["Ga", 0.3348, 0.1701, 0.0085], ["Ga", 0.5003, 0.5057, 0.9989], ["Ga", 0.6615, 0.834, 0.9973], ["Ga", 0.5003, 0.9996, 0.0001], ["Ga", 0.6709, 0.3357, 0.9994], ["Ga", 0.8305, 0.6721, 0.0001], ["Ga", 0.8347, 0.1682, 0.9981], ["N", 0.1675, 0.6665, 0.0147], ["N", 0.3335, 0.001, 0.0142], ["N", 0.1667, 0.1677, 0.0154], ["N", 0.3348, 0.5028, 0.0148], ["N", 0.4964, 0.8316, 0.0136], ["N", 0.5036, 0.3385, 0.0135], ["N", 0.6641, 0.6707, 0.0141], ["N", 0.833, 0.9996, 0.0118], ["N", 0.6684, 0.1671, 0.0136], ["N", 0.8336, 0.5048, 0.0138], ["N", 0.9987, 0.837, 0.014], ["N", 0.9972, 0.3294, 0.0151], ["Ga", 0.1672, 0.6662, 0.0572], ["Ga", 0.3334, 0.9978, 0.0581], ["Ga", 0.1643, 0.1662, 0.0586], ["Ga", 0.3342, 0.5016, 0.0575], ["Ga", 0.4996, 0.832, 0.0567], ["Ga", 0.5032, 0.3368, 0.0579], ["Ga", 0.6667, 0.6681, 0.057], ["Ga", 0.8327, 0.9996, 0.056], ["Ga", 0.6677, 0.1667, 0.0569], ["Ga", 0.8341, 0.5014, 0.0569], ["Ga", 0.9995, 0.8339, 0.057], ["Ga", 0.9985, 0.3326, 0.0576], ["N", 0.0, 0.5, 0.0716], ["N", 0.1667, 0.8333, 0.0716], ["N", 0.0, 0.0, 0.0716], ["N", 0.1667, 0.3333, 0.0716], ["N", 0.3333, 0.6667, 0.0716], ["N", 0.3333, 0.1667, 0.0716], ["N", 0.5, 0.5, 0.0716], ["N", 0.6667, 0.8333, 0.0716], ["N", 0.5, 0.0, 0.0716], ["N", 0.6667, 0.3333, 0.0716], ["N", 0.8333, 0.6667, 0.0716], ["N", 0.8333, 0.1667, 0.0716], ["Ga", 0.0, 0.5, 0.1149], ["Ga", 0.1667, 0.8333, 0.1149], ["Ga", 0.0, 0.0, 0.1149], ["Ga", 0.1667, 0.3333, 0.1149], ["Ga", 0.3333, 0.6667, 0.1149], ["Ga", 0.3333, 0.1667, 0.1149], ["Ga", 0.5, 0.5, 0.1149], ["Ga", 0.6667, 0.8333, 0.1149], ["Ga", 0.5, 0.0, 0.1149], ["Ga", 0.6667, 0.3333, 0.1149], ["Ga", 0.8333, 0.6667, 0.1149], ["Ga", 0.8333, 0.1667, 0.1149], ["N", 0.1667, 0.6667, 0.1291], ["N", 0.3333, 1.0, 0.1291], ["N", 0.1667, 0.1667, 0.1291], ["N", 0.3333, 0.5, 0.1291], ["N", 0.5, 0.8333, 0.1291], ["N", 0.5, 0.3333, 0.1291], ["N", 0.6667, 0.6667, 0.1291], ["N", 0.8333, 1.0, 0.1291], ["N", 0.6667, 0.1667, 0.1291], ["N", 0.8333, 0.5, 0.1291], ["N", 0.0, 0.8333, 0.1291], ["N", 1.0, 0.3333, 0.1291], ["Ga", 0.1667, 0.6667, 0.1724], ["Ga", 0.3333, 1.0, 0.1724], ["Ga", 0.1667, 0.1667, 0.1724], ["Ga", 0.3333, 0.5, 0.1724], ["Ga", 0.5, 0.8333, 0.1724], ["Ga", 0.5, 0.3333, 0.1724], ["Ga", 0.6667, 0.6667, 0.1724], ["Ga", 0.8333, 1.0, 0.1724], ["Ga", 0.6667, 0.1667, 0.1724], ["Ga", 0.8333, 0.5, 0.1724], ["Ga", 0.0, 0.8333, 0.1724], ["Ga", 1.0, 0.3333, 0.1724], ["N", 0.0, 0.5, 0.1866], ["N", 0.1667, 0.8333, 0.1866], ["N", 0.0, 0.0, 0.1866], ["N", 0.1667, 0.3333, 0.1866], ["N", 0.3333, 0.6667, 0.1866], ["N", 0.3333, 0.1667, 0.1866], ["N", 0.5, 0.5, 0.1866], ["N", 0.6667, 0.8333, 0.1866], ["N", 0.5, 0.0, 0.1866], ["N", 0.6667, 0.3333, 0.1866], ["N", 0.8333, 0.6667, 0.1866], ["N", 0.8333, 0.1667, 0.1866], ["Ga", 0.0, 0.5, 0.2299], ["Ga", 0.1667, 0.8333, 0.2299], ["Ga", 0.0, 0.0, 0.2299], ["Ga", 0.1667, 0.3333, 0.2299], ["Ga", 0.3333, 0.6667, 0.2299], ["Ga", 0.3333, 0.1667, 0.2299], ["Ga", 0.5, 0.5, 0.2299], ["Ga", 0.6667, 0.8333, 0.2299], ["Ga", 0.5, 0.0, 0.2299], ["Ga", 0.6667, 0.3333, 0.2299], ["Ga", 0.8333, 0.6667, 0.2299], ["Ga", 0.8333, 0.1667, 0.2299], ["N", 0.1667, 0.6667, 0.2441], ["N", 0.3333, 1.0, 0.2441], ["N", 0.1667, 0.1667, 0.2441], ["N", 0.3333, 0.5, 0.2441], ["N", 0.5, 0.8333, 0.2441], ["N", 0.5, 0.3333, 0.2441], ["N", 0.6667, 0.6667, 0.2441], ["N", 0.8333, 1.0, 0.2441], ["N", 0.6667, 0.1667, 0.2441], ["N", 0.8333, 0.5, 0.2441], ["N", 0.0, 0.8333, 0.2441], ["N", 1.0, 0.3333, 0.2441], ["H", 0.3333, 1.0, 0.2666], ["H", 0.1667, 0.1667, 0.2666], ["H", 0.3333, 0.5, 0.2666], ["H", 0.5, 0.8333, 0.2666], ["H", 0.6667, 0.6667, 0.2666], ["H", 0.6667, 0.1667, 0.2666], ["H", 0.8333, 0.5, 0.2666], ["H", 0.0, 0.8333, 0.2666], ["H", 1.0, 0.3333, 0.2666], ["O", 0.4061, 0.6627, 0.8197], ["O", 0.7202, 0.2033, 0.7969], ["Hf", 0.3299, 0.4828, 0.6776], ["O", 0.3179, 0.8572, 0.9039], ["Hf", 0.022, 0.1964, 0.9353], ["O", 0.9862, 0.6748, 0.7208], ["O", 0.7884, 0.4213, 0.8362], ["Hf", 0.6716, 0.6872, 0.931], ["O", 0.96, 0.233, 0.7294], ["O", 0.4847, 0.1519, 0.9131], ["Pr", 0.229, 0.0125, 0.9315], ["O", 0.8378, 0.3522, 0.7099], ["O", 0.1881, 0.3587, 0.8185], ["O", 0.2326, 0.2778, 0.7651], ["Hf", 0.8539, 0.2827, 0.7607], ["O", 0.3314, 0.2804, 0.9263], ["O", 0.4892, 0.2159, 0.8598], ["O", 0.001, 0.447, 0.7896], ["O", 0.3316, 0.6527, 0.9571], ["Hf", 0.3115, 0.4526, 0.7451], ["Hf", 0.5927, 0.2535, 0.8208], ["O", 0.4164, 0.087, 0.7983], ["O", 0.0295, 0.1118, 0.8959], ["O", 0.7964, 0.9293, 0.8469], ["Hf", 0.1954, 0.9177, 0.8035], ["O", 0.1468, 0.4862, 0.8588], ["Hf", 0.1913, 0.5457, 0.814], ["O", 0.6363, 0.8251, 0.9562], ["O", 0.3349, 0.1802, 0.6635], ["Hf", 0.6688, 0.1356, 0.6947], ["O", 0.082, 0.8856, 0.8947], ["O", 0.6069, 0.9985, 0.9072], ["O", 0.2529, 0.5758, 0.7663], ["O", 0.1008, 0.1156, 0.8405], ["Hf", 0.9016, 0.5605, 0.799], ["O", 0.1585, 0.8326, 0.9606], ["Hf", 0.4739, 0.0182, 0.8766], ["O", 0.7937, 0.4336, 0.7643], ["O", 0.7882, 0.7866, 0.7246], ["Hf", 0.1003, 0.1706, 0.7959], ["O", 0.5123, 0.4941, 0.6613], ["O", 0.2567, 0.9411, 0.7559], ["O", 0.7837, 0.7917, 0.8956], ["Hf", 0.7856, 0.0868, 0.8248], ["O", 0.1757, 0.3414, 0.9627], ["Hf", 0.9336, 0.4255, 0.8645], ["O", 0.4522, 0.8844, 0.7643], ["O", 0.5736, 0.4014, 0.8015], ["Hf", 0.4572, 0.867, 0.8168], ["O", 0.6454, 0.9075, 0.8019], ["Pr", 0.8797, 0.5374, 0.9334], ["O", 0.6714, 0.5023, 0.7101], ["Hf", 0.3239, 0.4693, 0.9321], ["O", 0.0164, 0.0053, 0.6599], ["O", 0.8, 0.3212, 0.9023], ["O", 0.6478, 0.8037, 0.6601], ["Hf", 0.6783, 0.6836, 0.6884], ["O", 0.6804, 0.3249, 0.9592], ["O", 0.3147, 0.7832, 0.712], ["Hf", 0.9607, 0.9422, 0.8681], ["O", 0.0567, 0.7313, 0.7769], ["O", 0.9251, 0.2408, 0.8533], ["Hf", 0.6318, 0.4809, 0.7617], ["O", 0.809, 0.6802, 0.9595], ["O", 0.3089, 0.9242, 0.8456], ["O", 0.169, 0.8483, 0.6613], ["O", 0.1949, 0.4706, 0.7095], ["O", 0.0074, 0.5965, 0.8913], ["Hf", 0.0021, 0.3292, 0.6915], ["Hf", 0.4775, 0.3287, 0.8949], ["O", 0.5034, 0.2856, 0.7435], ["O", 0.0498, 0.6114, 0.8344], ["O", 0.4879, 0.6548, 0.705], ["O", 0.0025, 0.4814, 0.9612], ["O", 0.4977, 0.5226, 0.9587], ["O", 0.5103, 0.5698, 0.7588], ["O", 0.0397, 0.8414, 0.8392], ["Hf", 0.4968, 0.3052, 0.6959], ["O", 0.8395, 0.1649, 0.9553], ["Hf", 0.1634, 0.0011, 0.6811], ["O", 0.6061, 0.0756, 0.8414], ["Hf", 0.8663, 0.5339, 0.6921], ["O", 0.9162, 0.1502, 0.7884], ["O", 0.5304, 0.9953, 0.6605], ["Hf", 0.97, 0.818, 0.7472], ["O", 0.8013, 0.6641, 0.7783], ["Pr", 0.5717, 0.7015, 0.8595], ["O", 0.654, 0.3166, 0.6662], ["O", 0.34, 0.6527, 0.6571], ["Hf", 0.1513, 0.304, 0.8641], ["Hf", 0.2435, 0.749, 0.7524], ["O", 0.9881, 0.4915, 0.6641], ["O", 0.2588, 0.7689, 0.8014], ["Hf", 0.1356, 0.7724, 0.8693], ["Hf", 0.6736, 0.1773, 0.9321], ["O", 0.1385, 0.3693, 0.9089], ["O", 0.6305, 0.9456, 0.7089], ["O", 0.3652, 0.4037, 0.8742], ["O", 0.5048, 0.9948, 0.9595], ["O", 0.8362, 0.1811, 0.665], ["O", 0.0823, 0.9713, 0.7199], ["O", 0.6362, 0.5068, 0.9075], ["O", 0.8191, 0.6527, 0.6627], ["O", 0.3592, 0.3654, 0.7085], ["Hf", 0.4631, 0.8164, 0.6846], ["Hf", 0.4648, 0.0853, 0.7528], ["O", 0.0452, 0.0508, 0.9581], ["O", 0.4802, 0.6636, 0.9105], ["O", 0.0627, 0.9744, 0.784], ["O", 0.4798, 0.8377, 0.8614], ["Pr", 0.623, 0.8216, 0.7539], ["Hf", 0.4583, 0.8267, 0.9317], ["O", 0.1498, 0.334, 0.6595], ["O", 0.6673, 0.1427, 0.7415], ["O", 0.4705, 0.1102, 0.7057]]}, "definitions": "The barrier for holes is the channel's valence edge less the insulator's, and that for electrons is the insulator's conduction edge less the channel's. By our own rule, the glass's valence edge passes over one filled level for every 20 anions, which in oxides usually puts it 0.2 to 0.7 eV under the highest, and with nitrogen can put it further. Its conduction edge passes over up to as many empty levels that are spread over fewer than ten atoms.", "run_times": ["r²SCAN and HSE06 on the channel's crystal in our DFT code (4 atoms): 11 s on 16 vCPUs (Intel Xeon).", "melt, quench and vibrations of the glass with PET-MAD, 6 runs (106 atoms): 1,609 to 2,094 s each on 4 vCPUs (AMD EPYC).", "r²SCAN relaxation of the glass in our DFT code, 6 runs (106 atoms): 144 to 896 s each on 16 vCPUs (AMD EPYC, Intel Xeon).", "levels of the glass in our DFT code, once with HSE06 and twice with dielectric-dependent PBE0, 6 runs (106 atoms): 739 to 2,829 s each on 16 vCPUs (Intel Xeon).", "melt and quench of the insulator on the channel with PET-MAD, 10 runs (283 atoms): 890 to 1,595 s each on 16 vCPUs (AMD EPYC, Intel Xeon).", "r²SCAN relaxation of the stack in our DFT code, 10 runs (373 atoms): 545 to 998 s each on 16 vCPUs (Intel Xeon)."]}